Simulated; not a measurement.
{"formula": "La2Pd5Ga", "space_group": "I4mm", "property": "relaxed structure and formation energy", "method": {"name": "r²SCAN", "program": "dft", "known_error": "On alloys and other crystals with few anions or none in our tests, it missed measured formation enthalpies by 0.05 eV per atom and volumes by 1.5% on average. Its competing phases and elements may have used any of our builds. Put on one zero, their energies agreed within 0.13 meV per atom in nine of ten, but about one magnetic run in fifty ended in another state."}, "notes": ["A learned potential took the relaxation's first steps, and DFT finished it. No distortion of lower symmetry was looked for, except any that an order of spins or orbitals brings, so the crystal may be unstable against one.", "The hull is built from a list of measured and predicted phases of these elements, in the same method. Most of those were relaxed by a learned potential and then loosely by DFT, which in a few left the potential's cell as it was.", "In our tests the cohesive energies of 22 transition metals missed by 0.4 eV per atom on average, and a compound carries its elements' errors in proportion.", "The states at the Fermi level are averaged over about 0.1 eV.", "A label such as Pd1 counts that element's sites, in the structure's order.", "The formation energy is relative to double hcp La, fcc Pd (ferromagnetic in r²SCAN, unlike the real metal; the moments lower that metal by about 10 meV per Pd atom) and α-Ga.", "Our list of phases has no other structure of this formula, so none was compared."], "structure": {"cell": {"a": 6.242, "c": 8.46}, "sites": [["La", "4b", 0, 0.5, 0], ["Pd", "2a", 0, 0, 0.0214], ["Pd", "8c", 0.2222, 0.2222, 0.2555], ["Ga", "2a", 0, 0, 0.7249]], "relaxed_in": "r²SCAN", "before_relaxation": {"source": "a calculated one from the Alexandria database", "space_group": "I4mm", "cell": {"a": 6.296, "c": 8.405}, "sites": [["La", "4b", 0, 0.5, 0], ["Pd", "2a", 0, 0, 0.0155], ["Pd", "8c", 0.2227, 0.2227, 0.2557], ["Ga", "2a", 0, 0, 0.7128]]}}, "values": {"formation_energy_eV_per_atom": -0.789, "energy_above_hull_meV_per_atom": 90, "cohesive_energy_eV_per_atom": 4.69, "band_gap_eV": 0.0, "states_at_fermi_level_per_eV_per_atom": 0.3, "unenhanced_sommerfeld_coefficient_mJ_per_K2_per_mol_of_atoms": 0.71, "density_g_per_cm3": 8.86, "volume_Å3_per_atom": 20.6, "magnetic_order": "none", "dimensions_of_bonding": 3, "is_polar": true, "nearest_neighbours_Å": {"Pd–Ga": 2.47, "La–Pd": 3.03}, "neighbours": {"La": "10 Pd (4 at 3.03, 4 at 3.10 and 2 at 3.13 Å) and 2 Ga at 3.66 Å", "Pd1": "1 Ga at 2.51 Å, 4 Pd at 2.79 Å and 4 La at 3.13 Å", "Pd2": "1 Ga at 2.47 Å, 3 Pd (2 at 2.77 and 1 at 2.79 Å) and 4 La (2 at 3.03 and 2 at 3.10 Å)", "Ga": "5 Pd (4 at 2.47 and 1 at 2.51 Å) and 4 La at 3.66 Å"}, "lowest_mixture_of_other_formulas": [{"formula": "La4Pd12Ga", "space_group": "Im-3m", "share_of_atoms": 0.567, "formation_energy_eV_per_atom": -0.866, "structure_is_by_analogy": true}, {"formula": "LaPd2Ga", "space_group": "Pnma", "share_of_atoms": 0.367, "formation_energy_eV_per_atom": -0.898, "structure_is_from": "the Materials Project"}, {"formula": "La3Pd5", "space_group": "Fdd2", "share_of_atoms": 0.067, "formation_energy_eV_per_atom": -0.879, "structure_is_by_analogy": true}], "energy_above_that_mixture_meV_per_atom": 90}, "notes_on_the_results": {"notes": ["No lower state came from starting with parallel spins."]}, "run_times": {"relaxation_and_ground_state": ["The learned potential PET-MAD, first guess at the structure, which DFT may not use (8 atoms): 10 s on 4 vCPUs (Intel Xeon).", "r²SCAN single point, 5 runs (8 atoms): from 17 s (192 k-points, light settings) to 35 s (8×8×8 k-mesh) on 4 vCPUs (Intel Xeon), summing to 2.1 min.", "r²SCAN relaxation (8 atoms, 6×6×6 k-mesh, 7 steps): 25 s on 4 vCPUs (AMD EPYC).", "r²SCAN single point with band energies (8 atoms, 7×7×7 k-mesh, bands at 145 k-points): 26 s on 16 vCPUs (Intel Xeon).", "Together these used 18 vCPU-minutes."]}}